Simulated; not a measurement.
{"formula": "Sc2NiIrAl4", "space_group": "Amm2", "property": "Mössbauer parameters", "of": {"nucleus": "193Ir"}, "method": {"name": "r²SCAN", "program": "dft", "known_error": "These runs use's own PAW data, which differ from the ground state's."}, "notes": ["Spin–orbit coupling is left out, which can move the gradients at and beside Ir. In our tests it moved some heavy elements' by next to nothing, and Bi's in Bi₂Se₃ by over half."], "structure": {"cell": {"a": 6.84, "b": 4.047, "c": 9.549}, "sites": [["Sc", "2a", 0, 0, 0], ["Sc", "2b", 0.5, 0, 0.137], ["Ni", "2a", 0, 0, 0.276], ["Ir", "2b", 0.5, 0, 0.8544], ["Al", "4c", 0.191, 0, 0.7125], ["Al", "4c", 0.2945, 0, 0.4183]], "relaxed_in": "r²SCAN", "starting_structure": "a calculated one from the Open Quantum Materials Database"}, "values": {"sites": {"Ir": {"isomer_shift_mm_per_s": 1.28, "quadrupole_splitting_mm_per_s": 0.67, "Vzz_1e21_V_per_m2": 4.25, "asymmetry": 0.39, "Vzz_axis": "along a"}}}, "ground_state": {"method": "r²SCAN", "program": "dft", "energy_above_hull_meV_per_atom": 40, "magnetic_order": "none"}, "notes_on_the_results": {"notes": ["The parameters are for atoms at rest. Velocities are for the γ ray of 73 keV. The splitting has the sign of eQVzz, for the ground level's tabulated quadrupole moment Q of +751 mb (Stone, IAEA, INDC(NDS)-0833, 2021).", "By Löwdin's projections in the DFT code, Ir's d orbitals hold 8.22 electrons, and dxy + dx²−y² − (dxz + dyz)/2 − dz² is +0.04, with z along the axis of Vzz. These counts move charge from anions to cations, so they compare only between sites with like neighbours, and to about 0.03 electron. A positive imbalance makes Vzz more positive, but uneven p orbitals, which aren't counted, often outweigh it.", "The isomer shift is against Ir metal, from the density at the nucleus by a straight line that is fitted to the measured shifts of 7 sites. So few sites make the known error itself unsure, and five of them are complex ions, which we calculated in salts of our own choice."]}, "run_times": {"this_property": ["r²SCAN single point with electric field gradients (8 atoms, 2,880 k-points): 2.0 min on 4 vCPUs (Intel Xeon).", "r²SCAN single point with electric field gradients on a coarser k-mesh as a check (8 atoms, 1,470 k-points): 1.9 min on 4 vCPUs (Intel Xeon).", "r²SCAN single point (8 atoms, 800 k-points): 40 s on 4 vCPUs (AMD EPYC).", "Together these used 18 vCPU-minutes."]}}